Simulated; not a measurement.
{"formula": "MoB2O6", "space_group": "C2", "property": "orbital make-up of the electronic states", "method": {"name": "r²SCAN, with Löwdin's projections of the states", "program": "our DFT code", "known_error": "In our tests on 61 crystals, our DFT code and VASP agreed within 0.05 eV on a centre and 1 point on a share nine times in ten, but another choice of orbitals often changes a share by 10 to 60% of itself, and typically moves a centre by 0.1 eV, or by 0.3 for an early metal's d and 0.7 for a metal's p."}, "notes": ["Our DFT code projects the states on free atoms' orbitals, made orthogonal by Löwdin's method, and our own script averages over energy, so counts and shares are approximate.", "A shell's centre is the mean energy of the middle 80% of its filled states, over all its element's atoms, and its marks are the means around their 10% and 90% points. Its count includes its share of the bonds, so a formally empty shell has one too.", "What a shell has below the lowest energy that is counted, as in the 2s bands of N, O and F, is left out, so its count can be short.", "Energies are from the valence-band top, and states are counted down to −12 eV. A shell may have gaps between its marks, so its centre is a mean and needn't be a level. Weight in a distant band can pull a mark far out, and the centre too.", "The shares of the highest filled and the lowest empty state are means over any states that are degenerate with them. Those within 0.3 eV can differ, since a flatter band nearby can outweigh that state.", "The rest of the states lies in shells that aren't named, such as most elements' outer s, or in no orbital, as between the atoms. Most metals' empty p shells aren't projected on, so their neighbours' counts and shares take in part of that weight.", "The remaining notes are on the crystal's structure and ground state.", "In a wide-gap oxide of Ti, V, Nb, Ta, Mo or W, the gap in r²SCAN is typically 0 to 15% below the measured edge of absorption, by our tests."], "values": {"filled_shells": {"Mo 4d": {"electrons_per_atom": 3.4, "centre_eV": -4.73, "lower_mark_eV": -7.0, "upper_mark_eV": -2.3}, "B 2p": {"electrons_per_atom": 1.0, "centre_eV": -5.65, "lower_mark_eV": -7.2, "upper_mark_eV": -2.5}, "O 2p": {"electrons_per_atom": 4.8, "centre_eV": -3.08, "lower_mark_eV": -6.9, "upper_mark_eV": -0.6}}, "shares_within_0.3_eV_of_the_valence_band_top_percent": {"O 2p": 96, "Mo 4d": 1, "B 2p": 1, "the rest": 2}, "shares_within_0.3_eV_of_the_conduction_band_bottom_percent": {"Mo 4d": 58, "O 2p": 35, "B 2p": 2, "the rest": 5}, "shares_of_the_highest_filled_state_percent": {"O 2p": 98, "the rest": 1}, "shares_of_the_lowest_empty_state_percent": {"Mo 4d": 58, "O 2p": 32, "B 2p": 4, "the rest": 6}}, "structure": {"cell": {"a": 8.753, "b": 4.339, "c": 5.11, "beta": 91.14}, "sites": [["Mo", "2a", 0, 0, 0], ["B", "4c", 0.2426, 0.3461, 0.3737], ["O", "4c", 0.1006, 0.2436, 0.2196], ["O", "4c", 0.1281, 0.7688, 0.8231], ["O", "4c", 0.2368, 0.6698, 0.3992]], "relaxed_in": "r²SCAN", "starting_structure": "a calculated one from the Open Quantum Materials Database"}, "ground_state": {"method": "r²SCAN", "program": "our DFT code", "energy_above_hull_meV_per_atom": 71, "magnetic_order": "none"}, "run_times": {"this_property": ["Our DFT code, r²SCAN single point with density of states (9 atoms, 245 k-points, 2,156-point k-mesh for the density of states): 17 s on 16 vCPUs (AMD EPYC)."]}}